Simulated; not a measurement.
{"formula": "LaTa3O9", "space_group": "Pnma", "property": "point defect", "of": {"defect": "N on O's site", "site": ["O", "8d", 0.0271, 0.0327, 0.1565]}, "method": {"name": "HSE06 supercell at one k-point, with the atoms held where r²SCAN left them after a search in PBEsol, and corrected for its size", "program": "VASP 6.6.1, with our DFT code for the band gap and the permittivities, and pydefect 0.10.1 for the correction", "known_error": "Only two deep acceptors' levels were checked, which were 0.06 and 0.13 eV deeper than measured."}, "notes": ["Only the nearest neighbours are listed, so longer bonds may be left out.", "In such a compound of Ta, HSE06's gap may be too wide as well as too narrow, and the levels' depths err with it.", "The remaining notes are on the crystal's structure and ground state.", "In a wide-gap oxide of Ti, V, Nb, Ta, Mo or W, the gap in r²SCAN is typically 0 to 15% below the measured edge of absorption, by our tests."], "caution": "Some of these results are doubtful; see the notes after them.", "values": {"host_band_gap_eV": 4.29, "stable_charges": null, "transition_levels": [{"charges": "+3/+2", "above_valence_band_eV": 0.92, "below_conduction_band_eV": 3.37}, {"charges": "+2/-1", "above_valence_band_eV": null, "below_conduction_band_eV": null}]}, "structure": {"cell": {"a": 6.589, "b": 7.685, "c": 12.528}, "sites": [["La", "4c", 0.0486, 0.25, 0.5231], ["Ta", "4a", 0, 0, 0], ["Ta", "8d", 0.2188, 0.0022, 0.2836], ["O", "4c", 0.1918, 0.25, 0.3186], ["O", "4c", 0.2938, 0.25, 0.7959], ["O", "4c", 0.4364, 0.25, 0.5204], ["O", "8d", 0.0271, 0.0327, 0.1565], ["O", "8d", 0.0899, 0.017, 0.6657], ["O", "8d", 0.2165, 0.5278, 0.4568]], "relaxed_in": "r²SCAN", "starting_structure": "a measured one from the Crystallography Open Database"}, "ground_state": {"method": "r²SCAN", "program": "our DFT code", "energy_above_hull_meV_per_atom": 0, "magnetic_order": "none"}, "notes_on_the_results": {"notes": ["Charges from +3 to −1 were calculated, in a supercell of 104 atoms whose images lie 10.1 Å apart. There, at one mean-value k-point, away from Γ, VASP relaxed 19 defect structures with PBEsol, and then, with r²SCAN, the best at each charge that the defect held. A relaxation stops, often at its first step in the second functional, once it is predicted to gain under 4 meV more in the first or 8 meV in the second, and that gain is counted. One that runs out of steps may have up to 50 meV left. The size correction (after Kumagai and Oba) uses a static permittivity taken as 30 to over 200 by axis. In our DFT code's perturbation theory with r²SCAN a polar vibration is too near zero in frequency to fix the permittivity, and that vibration is taken as real and very soft. Of three sites it is on the one that is lowest at a charge of −1, by 0.20 and 0.31 eV in PBEsol. Its other charges were started only there, and on another site its levels may differ. Of the six sites that O has, only three were calculated.", "VASP then ran HSE06 on five of the defect's structures and on the perfect cell, with the atoms held. Those are the states that were stable in r²SCAN or might become so, and the hybrid hasn't tested any other charge. The valence-band top is the perfect cell's highest level, moved by r²SCAN's step from its k-point to the true top, and the gap of 4.3 eV is HSE06's by our DFT code. These values leave out spin–orbit coupling, which narrows the ground state's gap by 0.03 eV.", "The study in r²SCAN has these doubts. The closed shell at a charge of +1 came out unstable beside a stable open one, from whose structure it wasn't started. So a lower form or spin of it may have been missed, and its energy and levels aren't settled. That charge may be the lowest in mid-gap, so the energy there isn't settled. The hybrid ran only on its structures, so a level beside a charge of +1 isn't settled here either.", "As the Fermi level rises through the gap, the defect's charge seems to go from +3 to +2, then −1. (+3/+2) lies 0.92 eV above the valence-band top and 3.37 eV below the conduction-band bottom. (+2/−1) isn't settled, and came out 1.96 eV above the valence-band top and 2.34 eV below the conduction-band bottom. It takes more than one electron at once (negative U), and there the charge +1 lies 0.28 eV higher and 0 lies 0.58 eV higher.", "Counting from the valence-band top, the study from r²SCAN's energies, in the same gap, has (+3/+2) at 0.92 eV; (+2/−1) at 1.89 eV. Not all of that study's levels are settled.", "At a charge of −1, it has 3 Ta at 1.91 to 2.13 Å and 1 O at 2.43 Å, where O had 3 Ta at 1.98 to 2.18 Å and 1 O at 2.39 Å. At a charge of +2, with one unpaired electron and 86% of the atoms' spin on one N and one O, it has 1 O at 1.35 Å and 2 Ta at 2.09 to 2.14 Å, where O had 3 Ta at 1.98 to 2.18 Å and 1 O at 2.39 Å (of which 1 Ta is now 3.11 Å away and 1 O is now 2.80 Å away), and lies 0.8 Å off the site, and one O atom has moved 0.8 Å towards the defect's site. At a charge of +3, it has 1 O at 1.26 Å and 1 Ta at 2.16 Å, where O had 3 Ta at 1.98 to 2.18 Å and 1 O at 2.39 Å (of which 2 Ta are now 2.22 to 3.14 Å away and 1 O is now 2.81 Å away), and lies 0.8 Å off the site, and one O atom has moved 0.9 Å towards the defect's site.", "At a charge of +3, HSE06 leaves a force of 2.0 eV/Å, net of any in the perfect cell, on an atom, so that state might gain up to some tenths of an eV by relaxing.", "Another form of this crystal is 4 meV per atom lower, so this one may be unstable to a distortion that this supercell can't hold."]}, "run_times": {"this_property": ["Our DFT code, r²SCAN single point (52 atoms, 18 k-points): 13 s on 16 vCPUs (AMD EPYC).", "Our DFT code, HSE06 single point (52 atoms, 8 k-points): 3.9 min on 16 vCPUs (AMD EPYC).", "Our DFT code, r²SCAN single point with band energies (52 atoms, 32 k-points, bands at 4 k-points): 14 s on 16 vCPUs (AMD EPYC).", "Our DFT code, r²SCAN DFPT Γ-point phonons, permittivity and Born charges with their ground state (52 atoms, 18 k-points, further k-points of its own for the field's response): 5.3 min on 16 vCPUs (AMD EPYC).", "Our DFT code, r²SCAN DFPT Γ-point phonons with their ground state (52 atoms, 72 k-points): 11 min on 16 vCPUs (AMD EPYC).", "pydefect, finite-size charge corrections, 24 runs: 2 to 5 s each on 4 vCPUs, summing to 81 s.", "Its runs, timed or not, include those on the perfect crystal, and the semilocal search for the defect's structures."]}}